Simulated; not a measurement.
{"formula": "Cs6UO6", "space_group": "R-3", "property": "electric field gradients and quadrupole couplings", "method": {"name": "r²SCAN+rVV10", "program": "dft", "known_error": "In our tests on 74 crystals, 83 quadrupole couplings of various elements lay typically 10% from the measured ones, and within 25% four times in five, though small ones can be far off."}, "notes": ["The gradients are for atoms at rest. Vzz is the tensor's principal value of largest size. A coupling is the size of eQVzz/h, for the isotope's tabulated quadrupole moment Q (Stone, IAEA, INDC(NDS)-0833, 2021). The gradients are calculated with harder PAW data than usual, which can change the gradients at elements other than U by about a tenth.", "Spin–orbit coupling is left out, which can move the gradients at and beside U. In our tests it moved some heavy elements' by next to nothing, and Bi's in Bi₂Se₃ by over half.", "The remaining notes are on the crystal's structure and ground state.", "Where empty 5f levels set the gap, that in r²SCAN+rVV10 can be far narrower than a hybrid functional's, and we haven't tested it against measurement.", "With spin–orbit coupling a gap in r²SCAN+rVV10 is usually too narrow, so it needn't be nearer the real one than the gap without."], "values": {"sites": {"Cs": {"Vzz_1e21_V_per_m2": -18.8, "asymmetry": 0.7, "isotope": "133Cs", "quadrupole_coupling_size_MHz": 1.56, "highest_NQR_line_MHz": 0.316}, "U": {"Vzz_1e21_V_per_m2": 3.38, "asymmetry": 0.0, "Vzz_axis": "along c"}, "O": {"Vzz_1e21_V_per_m2": 1.49, "asymmetry": 0.08, "isotope": "17O", "quadrupole_coupling_size_MHz": 0.921, "highest_NQR_line_MHz": 0.276}}}, "structure": {"cell": {"a": 10.618, "c": 9.677}, "sites": [["Cs", "18f", 0.0454, 0.2443, 0.6669], ["U", "3a", 0, 0, 0], ["O", "18f", 0.0292, 0.1752, 0.1251]], "relaxed_in": "r²SCAN+rVV10", "starting_structure": "a guess, made by putting other elements into another crystal's structure, and relaxing or resizing it with learned potentials"}, "ground_state": {"method": "r²SCAN+rVV10", "program": "dft", "energy_above_hull_meV_per_atom": 0, "magnetic_order": "none"}, "run_times": {"this_property": ["r²SCAN+rVV10 single point with electric field gradients (13 atoms, 144 k-points, 800 eV cutoff): 32 s on 16 vCPUs (Intel Xeon)."]}}